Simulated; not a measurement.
{"formula": "Na2ScGaBr6", "space_group": "R3", "property": "electric field gradients and quadrupole couplings", "method": {"name": "r²SCAN+rVV10", "program": "dft", "known_error": "In our tests on 74 crystals, 83 quadrupole couplings of various elements lay typically 10% from the measured ones, and within 25% four times in five, though small ones can be far off."}, "notes": ["The gradients are for atoms at rest. Vzz is the tensor's principal value of largest size. A coupling is the size of eQVzz/h, for the isotope's tabulated quadrupole moment Q (Stone, IAEA, INDC(NDS)-0833, 2021). A site's number counts its element's sites in the structure's order.", "The remaining notes are on the crystal's structure and ground state.", "The gap of a halide in r²SCAN+rVV10 is typically 25 to 35% too narrow, by our tests."], "values": {"sites": {"Na1": {"Vzz_1e21_V_per_m2": 0.199, "asymmetry": 0.0, "isotope": "23Na", "quadrupole_coupling_size_MHz": 0.5, "highest_NQR_line_MHz": 0.25}, "Na2": {"Vzz_1e21_V_per_m2": 0.0}, "Sc": {"Vzz_1e21_V_per_m2": -0.018, "asymmetry": 0.0, "isotope": "45Sc", "quadrupole_coupling_size_MHz": 0.096, "highest_NQR_line_MHz": 0.021}, "Ga": {"Vzz_1e21_V_per_m2": 0.38, "asymmetry": 0.0, "isotope": "69Ga", "quadrupole_coupling_size_MHz": 1.58, "highest_NQR_line_MHz": 0.789}, "Br1": {"Vzz_1e21_V_per_m2": 12.8, "asymmetry": 0.39, "Vzz_axis": "at 17° to its shortest bond (to Sc)", "isotope": "79Br", "quadrupole_coupling_size_MHz": 95.6, "highest_NQR_line_MHz": 49.0}, "Br2": {"Vzz_1e21_V_per_m2": 12.9, "asymmetry": 0.47, "Vzz_axis": "towards a neighbouring Sc", "isotope": "79Br", "quadrupole_coupling_size_MHz": 96.5, "highest_NQR_line_MHz": 50.0}}}, "structure": {"cell": {"a": 7.207, "c": 19.712}, "sites": [["Na", "3a", 0, 0, 0], ["Na", "3a", 0, 0, 0.485], ["Sc", "3a", 0, 0, 0.6773], ["Ga", "3a", 0, 0, 0.1908], ["Br", "9b", 0.0106, 0.7113, 0.5936], ["Br", "9b", 0.0121, 0.3117, 0.7506]], "relaxed_in": "r²SCAN+rVV10", "starting_structure": "a calculated one from the Alexandria database"}, "ground_state": {"method": "r²SCAN+rVV10", "program": "dft", "energy_above_hull_meV_per_atom": 64, "magnetic_order": "none"}, "notes_on_the_results": {"notes": ["By Löwdin's projections, Br1's p orbital along the axis of Vzz holds 1.73 electrons, and the two across it 1.88 each on average; Br2's p orbital along the axis of Vzz holds 1.75 electrons, and the two across it 1.89 each on average. These counts move charge from anions to cations, so they compare only between sites with like neighbours, and to about 0.03 electron. In our tests an imbalance of under 0.2 electron followed the gradient poorly.", "At Na2, Vzz is under 0.005 in size, and is counted as zero."]}, "run_times": {"this_property": ["r²SCAN+rVV10 single point with electric field gradients (10 atoms, 5×5×5 k-mesh): 43 s on 4 vCPUs (Intel Xeon).", "r²SCAN+rVV10 single point (10 atoms, 5×5×5 k-mesh): 63 s on 4 vCPUs (Intel Xeon).", "Together these used 7.1 vCPU-minutes."]}}